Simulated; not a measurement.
{"formula": "SrLaCuO4", "space_group": "I4mm", "property": "magnetic ordering temperature, exchange couplings and magnons", "method": {"name": "r²SCAN linear response, with a classical Monte Carlo", "program": "The DFT code and UppASD 6.0.2", "known_error": "On insulators it came within a fifth of the measured ordering temperature for 10 of 16 in our first test, but within a quarter for only 3 of 11 in a second, where it gave 0.5 to 5 times the measured one."}, "notes": ["The spins are turned slightly, with all the electrons free to relax, and the energy is mapped on E = −Σ J e·e over pairs of unit vectors, so a positive J favours parallel spins.", "The response is on a k-mesh of 162 points, with 152 empty bands and a smearing of 0.05 eV.", "The Curie–Weiss temperature is much rougher than an ordering temperature, and can have the wrong sign where couplings compete.", "A coupling's neighbours are the number of such pairs that an atom of its first site has, on average.", "With the same couplings, quantum spins S would have mean-field and Curie–Weiss temperatures (S + 1)/S times as large as these classical ones.", "On Cu, r²SCAN's magnons are probably too high, as Sr₂CuO₂Cl₂'s are by over half.", "An element's sites are numbered as they come in the structure.", "The remaining notes are on the crystal's structure and ground state.", "r²SCAN can choose the wrong magnetic order, or give one to a crystal that really has none."], "caution": "Some of these results are doubtful; see the notes after them.", "values": {"neel_temperature_K": 424, "mean_field_temperature_K": 842, "curie_weiss_temperature_K": -657, "model_keeps_the_order": true, "magnon_bandwidth_meV": 423, "fastest_magnon_speed_km_per_s": 170, "mean_spins_with_what_they_induce_μB": {"Cu": 1.2}, "chief_couplings": [{"pair": "Cu–Cu", "distance_Å": 3.84, "neighbours": 4, "spins": "opposed", "J_meV": -48.7}, {"pair": "Cu–Cu", "distance_Å": 5.43, "neighbours": 4, "spins": "parallel", "J_meV": -2.6}, {"pair": "Cu–Cu", "distance_Å": 6.79, "neighbours": 4, "spins": "parallel", "J_meV": -0.23}, {"pair": "Cu–Cu", "distance_Å": 6.79, "neighbours": 4, "spins": "opposed", "J_meV": -0.16}, {"pair": "Cu–Cu", "distance_Å": 7.68, "neighbours": 4, "spins": "parallel", "J_meV": 9.1}]}, "structure": {"cell": {"a": 3.841, "c": 12.446}, "sites": [["Sr", "2a", 0, 0, 0], ["La", "2a", 0, 0, 0.279], ["Cu", "2a", 0, 0, 0.6364], ["O", "2a", 0, 0, 0.4691], ["O", "2a", 0, 0, 0.8027], ["O", "4b", 0, 0.5, 0.1441]], "relaxed_in": "r²SCAN", "starting_structure": "a calculated one from the Materials Project"}, "ground_state": {"method": "r²SCAN", "program": "dft", "energy_above_hull_meV_per_atom": 0, "magnetic_order": "antiferromagnetic"}, "notes_on_the_results": {"notes": ["In this calculation it is an insulator. The moments on O1 (0.15 μB) and O2 (0.14 μB) count as induced, and not as spins.", "All of one atom's couplings add up to: Cu +218 meV. In such a sum each counts as positive where it favours this order. The model fades them out between 7 and 14 Å, and each sum is of the faded ones, though the chief couplings are given whole. In the model, parallel spins lie 194 meV per spin above this order, with the structure held.", "In the model this order is stable against every small turn, so no spiral, canting or other order lies lower.", "In one direction its order has next to no stiffness, since its layers or chains are hardly coupled or since couplings cancel, and a lone layer or chain of such spins never quite orders. So the Monte Carlo's figure is only an estimate: the temperature at which the order spreads across the finite sample that was simulated, or across one of its layers. Whether and where the real crystal orders would depend on its anisotropy and on quantum fluctuations, which are left out.", "The magnons are from linear spin-wave theory without anisotropy. The long waves' speed in the slowest direction couldn't be settled.", "The remaining notes are on the crystal's structure and ground state.", "Without a U, the gap in r²SCAN of a compound with moments on an open d shell can be several times too narrow."]}, "run_times": {"this_property": ["r²SCAN single point (14 atoms, 96 k-points, spin-polarised, light settings): 20 s on 4 vCPUs (AMD EPYC).", "r²SCAN single point with exchange couplings (14 atoms, 162 k-points, spin-polarised): 4.0 min on 16 vCPUs (AMD EPYC).", "UppASD, classical Heisenberg Monte Carlo temperature scan with the model's ground state and spin waves (2 spins and 126 couplings per cell, supercells of some thousands of spins): 36 s on 16 vCPUs (AMD EPYC).", "Together these used 74 vCPU-minutes."]}}